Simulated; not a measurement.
{"formula": "WMnAl2", "space_group": "P4mm", "property": "orbital make-up of the electronic states", "method": {"name": "r²SCAN, with Löwdin's projections of the states", "program": "our DFT code", "known_error": "In our tests on 61 crystals, our DFT code and VASP agreed within 0.05 eV on a centre and 1 point on a share nine times in ten, but another choice of orbitals often changes a share by 10 to 60% of itself, and typically moves a centre by 0.1 eV, or by 0.3 for an early metal's d and 0.7 for a metal's p."}, "notes": ["Our DFT code projects the states on free atoms' orbitals, made orthogonal by Löwdin's method, and our own script averages over energy, so counts and shares are approximate.", "A shell's centre is the mean energy of the middle 80% of its filled states, over all its element's atoms, and its marks are the means around their 10% and 90% points. Its count includes its share of the bonds, so a formally empty shell has one too.", "Energies are from the Fermi level, and states are counted down to −12 eV, or −17 for W 5d and Al 3p. A shell may have gaps between its marks, so its centre is a mean and needn't be a level. Weight in a distant band can pull a mark far out, and the centre too.", "Densities of states are of both spins, and are converged to about 5%, except beside narrow peaks and in dips. Those at the Fermi level are averaged over about 0.1 eV, so beside a steep edge they take in its tail.", "The rest of the states lies in shells that aren't named, such as most elements' outer s, or in no orbital, as between the atoms. Most metals' empty p shells aren't projected on, so their neighbours' counts and shares take in part of that weight.", "These states are calculated without spin–orbit coupling, which would split W 5d."], "values": {"filled_shells": {"W 5d": {"electrons_per_atom": 5.1, "centre_eV": -2.87, "lower_mark_eV": -5.4, "upper_mark_eV": -0.9}, "Mn 3d": {"electrons_per_atom": 6.0, "centre_eV": -2.03, "lower_mark_eV": -4.2, "upper_mark_eV": -0.9}, "Al 3p": {"electrons_per_atom": 2.2, "centre_eV": -4.26, "lower_mark_eV": -8.4, "upper_mark_eV": -1.2}}, "states_at_the_fermi_level_per_eV_per_atom": 0.25, "mean_states_per_eV_per_atom_in_ranges_from_the_fermi_level": {"−1.5 to 0 eV": 0.68, "−0.3 to 0 eV": 0.3, "0 to 0.3 eV": 0.25, "0 to 1.5 eV": 0.54}, "shares_at_the_fermi_level_percent": {"Mn 3d": 42, "W 5d": 40, "Al 3p": 8, "the rest": 9}, "states_at_the_fermi_level_per_eV_per_atom_of_its_element": {"W 5d": 0.4, "Mn 3d": 0.42, "Al 3p": 0.042}}, "structure": {"cell": {"a": 3.014, "c": 5.985}, "sites": [["W", "1a", 0, 0, 0], ["Mn", "1b", 0.5, 0.5, 0.2394], ["Al", "1a", 0, 0, 0.4595], ["Al", "1b", 0.5, 0.5, 0.7324]], "relaxed_in": "r²SCAN", "starting_structure": "a calculated one from the Alexandria database"}, "ground_state": {"method": "r²SCAN", "program": "our DFT code", "energy_above_hull_meV_per_atom": 142, "magnetic_order": "none"}, "notes_on_the_results": {"notes": ["Within 1.5 eV of the Fermi level the density of states, per eV and atom and averaged over about 0.1 eV, is highest (1.44) at −1.15 eV. It stays above half of that from −2.12 to −0.93 eV, which reaches beyond those 1.5 eV. Within 1.5 eV of the Fermi level it is lowest (0.24) at +0.15 eV."]}, "run_times": {"this_property": ["Our DFT code, r²SCAN single point with density of states (4 atoms, 864 k-points, 5,324-point k-mesh for the density of states): 32 s on 4 vCPUs (AMD EPYC)."]}}